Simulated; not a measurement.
{"formula": "Mg2Pd5Si", "space_group": "Pbam", "property": "relaxed structure and formation energy", "method": {"name": "r²SCAN", "program": "dft", "known_error": "On alloys and other crystals with few anions or none in our tests, it missed measured formation enthalpies by 0.05 eV per atom and volumes by 1.5% on average. Its competing phases and elements may have used any of our builds. Put on one zero, their energies agreed within 0.13 meV per atom in nine of ten, but about one magnetic run in fifty ended in another state."}, "notes": ["A learned potential took the relaxation's first steps, and DFT finished it. No distortion of lower symmetry was looked for, except any that an order of spins or orbitals brings, so the crystal may be unstable against one.", "The hull is built from a list of measured and predicted phases of these elements, in the same method. Most of those were relaxed by a learned potential and then loosely by DFT, which in a few left the potential's cell as it was.", "In our tests the cohesive energies of 22 transition metals missed by 0.4 eV per atom on average, and a compound carries its elements' errors in proportion.", "The states at the Fermi level are averaged over about 0.1 eV.", "A label such as Pd1 counts that element's sites, in the structure's order.", "The formation energy is relative to hcp Mg, fcc Pd (ferromagnetic in r²SCAN, unlike the real metal; the moments lower that metal by about 10 meV per Pd atom) and diamond Si.", "Our list of phases has no other structure of this formula, so none was compared."], "structure": {"cell": {"a": 5.433, "b": 10.541, "c": 4.081}, "sites": [["Mg", "4g", 0.1637, 0.1434, 0], ["Pd", "2b", 0, 0, 0.5], ["Pd", "4g", 0.1783, 0.3995, 0], ["Pd", "4h", 0.0778, 0.7323, 0.5], ["Si", "2d", 0, 0.5, 0.5]], "relaxed_in": "r²SCAN", "before_relaxation": {"source": "a calculated one from the Alexandria database", "space_group": "Pbam", "cell": {"a": 5.485, "b": 10.615, "c": 4.125}, "sites": [["Mg", "4g", 0.1621, 0.1437, 0], ["Pd", "2b", 0, 0, 0.5], ["Pd", "4g", 0.1771, 0.3995, 0], ["Pd", "4h", 0.08, 0.7323, 0.5], ["Si", "2d", 0, 0.5, 0.5]]}}, "values": {"formation_energy_eV_per_atom": -0.719, "energy_above_hull_meV_per_atom": 0, "cohesive_energy_eV_per_atom": 4.29, "band_gap_eV": 0.0, "states_at_fermi_level_per_eV_per_atom": 0.21, "unenhanced_sommerfeld_coefficient_mJ_per_K2_per_mol_of_atoms": 0.49, "density_g_per_cm3": 8.65, "volume_Å3_per_atom": 14.61, "magnetic_order": "none", "dimensions_of_bonding": 3, "is_polar": false, "nearest_neighbours_Å": {"Pd–Si": 2.48, "Mg–Pd": 2.65}, "neighbours": {"Mg": "10 Pd at 2.65 to 2.83 Å", "Pd1": "4 Mg at 2.69 Å, 2 Si at 2.72 Å and 6 Pd (2 at 2.85 and 4 at 2.89 Å) [cuboctahedron]", "Pd2": "2 Si at 2.49 Å, 4 Mg at 2.68 to 2.83 Å and 7 Pd at 2.83 to 3.00 Å", "Pd3": "1 Si at 2.48 Å, 4 Mg (2 at 2.65 and 2 at 2.76 Å) and 7 Pd at 2.74 to 3.00 Å", "Si": "8 Pd (2 at 2.48, 4 at 2.49 and 2 at 2.72 Å) [cube]"}, "shortest_distances_of_other_pairs_Å": {"Mg–Si": 3.13, "Mg–Mg": 3.51}, "lowest_mixture_of_other_formulas": [{"formula": "Mg3Pd20Si6", "space_group": "Fm-3m", "share_of_atoms": 0.604, "formation_energy_eV_per_atom": -0.655, "structure_is_by_analogy": true}, {"formula": "MgPd", "space_group": "Pm-3m", "share_of_atoms": 0.292, "formation_energy_eV_per_atom": -0.717, "structure_is_from": "the Materials Project"}, {"formula": "Mg2Pd3", "space_group": "C2/m", "share_of_atoms": 0.104, "formation_energy_eV_per_atom": -0.652, "structure_is_by_analogy": true}], "energy_above_that_mixture_meV_per_atom": -46}, "notes_on_the_results": {"notes": ["The relaxed crystal is itself among the listed phases, one from Alexandria.", "No lower state came from starting with parallel spins.", "Its electrons could fill whole bands, but these overlap the next by at least 1.16 eV."]}, "run_times": {"relaxation_and_ground_state": ["The learned potential PET-MAD, first guess at the structure, which DFT may not use (16 atoms): 9 s on 4 vCPUs (Intel Xeon).", "r²SCAN single point, 2 runs (16 atoms): 25 s (140 k-points, light settings) and 26 s (48 k-points, spin-polarised) on 4 vCPUs (Intel Xeon).", "r²SCAN single point, 3 runs (16 atoms): from 9 s (140 k-points, spin-polarised, light settings) to 23 s (378 k-points) on 16 vCPUs (Intel Xeon), summing to 49 s.", "r²SCAN relaxation, 2 runs (16 atoms): 15 s (168 k-points, 5 steps) and 23 s (378 k-points, 6 steps) on 16 vCPUs (Intel Xeon).", "r²SCAN single point with band energies (16 atoms, 192 k-points, bands at 183 k-points): 18 s on 16 vCPUs (Intel Xeon).", "Together these used 32 vCPU-minutes."]}}